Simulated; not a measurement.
{"formula": "MgCd7O8", "space_group": "P3m1", "property": "point defect", "of": {"defect": "V on Mg's site"}, "method": {"name": "r²SCAN supercell at one k-point, searched from several starting structures in PBEsol, relaxed in VASP, given its energies by single points in our DFT code, corrected for its size, and set against HSE06's band edges", "program": "VASP 6.6.1 for the supercells' structures, with our DFT code for their energies, our DFT code for the band edges and the permittivity, and pydefect 0.10.1 for the correction", "known_error": "Twenty-nine levels of Ti to Cu, nearly all in tetrahedral semiconductors, were 0.2 eV from measured ones on average, but both in gaps of over 3.5 eV were 0.8 too high; formation energies were 0.5 eV off for Schottky and Frenkel pairs, nearly all in halides, and a like calculation of neutral oxygen vacancies was 0.8 eV off. All those tests but the oxygen vacancies' had VASP's energies for the supercells, and not our DFT code's. The cells weren't relaxed again in our DFT code, which would usually change the energies only slightly."}, "notes": ["Charges from +3 to +1 were calculated, in a supercell of 96 atoms whose images lie 11.2 Å apart. There, at one mean-value k-point, away from Γ, VASP relaxed 13 defect structures with PBEsol, and then, with r²SCAN, the best at each charge that the defect held. A relaxation stops, often at its first step in the second functional, once it is predicted to gain under 4 meV more in the first or 8 meV in the second, and that gain is counted. One that runs out of steps may have up to 50 meV left. The size correction (after Kumagai and Oba) uses a static permittivity of 9.7 to 11.0 by axis, from our DFT code's perturbation theory with r²SCAN. That functional gives this crystal a direct gap of only 0.51 eV, so the permittivity is a rough one, from a coarse k-mesh that avoids the points of high symmetry.", "Where V has a partly filled d or f shell, its levels are less sure, since r²SCAN misplaces such a shell.", "Only the nearest neighbours are listed, so longer bonds may be left out.", "The remaining notes are on the crystal's structure and ground state.", "The gap of an oxide of Zn, Cd, In or tetravalent Sn in r²SCAN is often half the real one."], "caution": "Some of these results are doubtful; see the notes after them.", "structure": {"cell": {"a": 7.184, "c": 5.597}, "sites": [["Mg", "1a", 0, 0, 0], ["Cd", "1b", "1/3", "2/3", 0.4919], ["Cd", "3d", 0.5026, 0.4974, 0.9916], ["Cd", "3d", 0.8376, 0.1624, 0.498], ["O", "1a", 0, 0, 0.3512], ["O", "1b", "1/3", "2/3", 0.8873], ["O", "3d", 0.5019, 0.4981, 0.3877], ["O", "3d", 0.8464, 0.1536, 0.8947]], "relaxed_in": "r²SCAN", "starting_structure": "a calculated one, made by putting other elements into a structure from the Materials Project or the Crystallography Open Database and relaxing it with the learned potential PET-OMat"}, "values": {"host_band_gap_eV": 1.46, "stable_charges": [3, 1], "further_charges_may_be_stable": true, "transition_levels": [{"charges": "+3/+1", "above_valence_band_eV": null, "below_conduction_band_eV": null}], "formation_energy_with_fermi_level_at_valence_band_top_eV": {"+3": -5.55, "+1": null}, "formation_energy_with_fermi_level_in_mid_gap_eV": -3.37, "growth_for_these_energies": {"favours_the_defect": "most", "chemical_potentials_from_elements_at_0_K_eV": {"V": -3.25, "Mg": -3.43}, "in_equilibrium_with": ["the phases into which the crystal would decompose, in its place", "elemental Cd", "solid CdO from the Materials Project", "solid MgO from the Materials Project", "solid Mg₃V₂O₈ from the Materials Project"]}}, "ground_state": {"method": "r²SCAN", "program": "our DFT code", "energy_above_hull_meV_per_atom": 89, "magnetic_order": "none"}, "notes_on_the_results": {"notes": ["Its formation energy is below zero at every Fermi level, so either the crystal takes up this defect in bulk, or a competing phase that would limit it isn't listed.", "Aligned by the mean electrostatic potential, HSE06's valence-band top lies 0.67 eV below r²SCAN's, and its conduction-band bottom 0.30 eV above r²SCAN's, whose gap is 0.49 eV with the supercell's settings. Unless it is said below, a deep level stays put while those edges move, so its depth changes by that edge's shift.", "The formation energies and levels are from single points in our DFT code with r²SCAN, at the same k-point, on the structures that VASP relaxed: the perfect cell's and the defect's at a charge of +3, and also as the trapped electron distorts it. The elements' energies are our DFT code's too, as the chemical potentials are. The structures, the spins, the orbitals that decide which states count and the band masses are VASP's. So are r²SCAN's own gap and band edges above.", "The level (+3/+1) isn't given: a further electron may well be held like the one before it, but this method can't show how deeply. It isn't known whether the defect can turn negative.", "At a charge of +3, it has 4 O at 1.75 Å, where Mg had 4 O at 1.97 to 2.00 Å.", "These energies put the crystal 89 meV per atom above its competing phases of other formulas, so it is taken as level with them, which narrows the chemical potentials' range or fixes them.", "These further numbers aren't settled. The distortion that traps the electron costs 0.58 eV, so that its light would peak at 0.87 eV.", "Whether a charge more negative than +1 is stable isn't known, since that turns on an energy that this method can't give.", "These numbers aren't settled, and are only for information. With the Fermi level at the valence-band top, the formation energy came out at −2.72 eV or less at a charge of +1 and −1.28 eV or less at 0. A bound isn't a run's energy, but that of the next charge with a weakly bound carrier added.", "With the Fermi level at the valence-band top, the formation energy is −4.10 eV at a charge of +2. By these runs that charge is never stable.", "O₂ is taken as no richer than at 1000 K and 1 bar, and all else is at 0 K. No growth is in equilibrium with so unstable a crystal. Its own atoms' chemical potentials are on average 0.09 eV higher than those that are used, and one element's may be many times that, which would shift the formation energies, but not the levels."]}, "run_times": {"this_property": ["Our DFT code, r²SCAN single point (16 atoms, 48 k-points): 10 s on 4 vCPUs (Intel Xeon).", "Our DFT code, HSE06 single point (16 atoms, 80 k-points): 66 s on 16 vCPUs (AMD EPYC).", "Our DFT code, r²SCAN single point with band energies (16 atoms, 96 k-points, bands at 4 k-points): 20 s on 4 vCPUs (AMD EPYC).", "Our DFT code, r²SCAN DFPT permittivity and Born charges with their ground state (16 atoms, 36 k-points): 3.5 min on 16 vCPUs (AMD EPYC).", "Our DFT code, r²SCAN DFPT Γ-point phonons with their ground state (16 atoms, 36 k-points): 27 min on 16 vCPUs (AMD EPYC).", "pydefect, finite-size charge corrections, 18 runs: 2 to 6 s each on 4 vCPUs, summing to 49 s.", "Our DFT code, r²SCAN single point, 3 runs (96 atoms, 1 k-point): from 66 s to 87 s (charged cell) on 4 vCPUs (Intel Xeon), summing to 3.8 min.", "Our DFT code, r²SCAN single point with band energies (16 atoms, 96 k-points, bands at 16 k-points): 27 s on 4 vCPUs (Intel Xeon).", "Its runs, timed or not, include those on the perfect crystal, and any on an element, but not those behind its hull of competing phases."]}}